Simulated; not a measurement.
{"formula": "YNi4As2", "space_group": "R-3m", "property": "relaxed structure and formation energy", "method": {"name": "r²SCAN", "program": "dft", "known_error": "On compounds other than oxides and halides in our tests, it missed measured formation enthalpies by 0.06 eV per atom and volumes by 1.6% on average. Its competing phases and elements may have used any of our builds. Put on one zero, their energies agreed within 0.13 meV per atom in nine of ten, but about one magnetic run in fifty ended in another state."}, "notes": ["A learned potential took the relaxation's first steps, and DFT finished it. No distortion of lower symmetry was looked for, except any that an order of spins or orbitals brings, so the crystal may be unstable against one.", "The hull is built from a list of measured and predicted phases of these elements, in the same method. Most of those were relaxed by a learned potential and then loosely by DFT, which in a few left the potential's cell as it was.", "In our tests the cohesive energies of 22 transition metals missed by 0.4 eV per atom on average, and a compound carries its elements' errors in proportion.", "The states at the Fermi level are averaged over about 0.1 eV.", "A label such as Ni1 counts that element's sites, in the structure's order.", "The formation energy is relative to hcp Y (ferromagnetic in r²SCAN, unlike the real metal; the moments lower that metal by about 40 meV per Y atom), ferromagnetic fcc Ni and black As (not its usual form)."], "values": {"formation_energy_eV_per_atom": -0.592, "energy_above_hull_meV_per_atom": 65, "cohesive_energy_eV_per_atom": 4.66, "band_gap_eV": 0.0, "states_at_fermi_level_per_eV_per_atom": 0.54, "unenhanced_sommerfeld_coefficient_mJ_per_K2_per_mol_of_atoms": 1.27, "density_g_per_cm3": 7.89, "volume_Å3_per_atom": 14.24, "magnetic_order": "none", "dimensions_of_bonding": 3, "is_polar": false, "nearest_neighbours_Å": {"Ni–As": 2.33, "Y–As": 2.94}, "neighbours": {"Y": "6 As at 2.94 Å and 8 Ni (2 at 3.12 and 6 at 3.23 Å) [YAs₆ octahedron, angles 85 to 95°]", "Ni1": "4 As (1 at 2.33 and 3 at 2.63 Å), 6 Ni (3 at 2.44 and 3 at 2.53 Å) and 1 Y at 3.12 Å [NiAs₄ tetrahedron, uneven bonds, angles 98 to 119°; 3 more Ni at 2.98 Å]", "Ni2": "3 As at 2.34 Å, 7 Ni (3 at 2.44, 1 at 2.73 and 3 at 2.98 Å) and 3 Y at 3.23 Å", "As": "7 Ni (1 at 2.33, 3 at 2.34 and 3 at 2.63 Å) and 3 Y at 2.94 Å"}, "shortest_distances_of_other_pairs_Å": {"Y–Y": 3.97}, "lowest_mixture_of_other_formulas": [{"formula": "Y6Ni20As13", "space_group": "P-6", "share_of_atoms": 0.796, "formation_energy_eV_per_atom": -0.731, "structure_is_by_analogy": true}, {"formula": "Ni", "share_of_atoms": 0.163}, {"formula": "YAs", "space_group": "Fm-3m", "share_of_atoms": 0.041, "formation_energy_eV_per_atom": -1.816, "structure_is_from": "the Materials Project"}], "energy_above_that_mixture_meV_per_atom": 65}, "structure": {"cell": {"a": 3.975, "c": 21.864}, "sites": [["Y", "3a", 0, 0, 0], ["Ni", "6c", 0, 0, 0.1426], ["Ni", "6c", 0, 0, 0.4375], ["As", "6c", 0, 0, 0.2494]], "relaxed_in": "r²SCAN", "before_relaxation": {"source": "a calculated one from the Alexandria database", "space_group": "R-3m", "cell": {"a": 4.018, "c": 21.923}, "sites": [["Y", "3a", 0, 0, 0], ["Ni", "6c", 0, 0, 0.1424], ["Ni", "6c", 0, 0, 0.4365], ["As", "6c", 0, 0, 0.25]]}}, "notes_on_the_results": {"notes": ["Through its 6 As, Y shares faces with 2 Ni, edges with 6 Y and 6 Ni, and corners with 24 Ni. Through its 4 As, Ni1 shares a face with 1 Y, edges with 6 Ni, and corners with 9 Y and 12 Ni (Ni–As–Ni 79 to 140°). Through its 3 As, Ni2 shares edges with 3 Y and 3 Ni, and corners with 3 Y and 12 Ni (Ni–As–Ni 79 to 140°).", "Another structure of this formula, one from the Materials Project in space group P4_2/mnm, lies 56 meV per atom below the crystal. That structure has a formation energy of −0.647 eV per atom and 13.9 Å³ per atom, and is listed with 14 atoms in its primitive cell. On its own mesh of k-points, that structure's gap is zero in r²SCAN. The Materials Project or the COD lists a sample in that space group.", "No lower state came from starting with parallel or opposed spins."]}, "run_times": {"relaxation_and_ground_state": ["The learned potential PET-OMat, first guess at the structure, which DFT may not use (7 atoms): 13 s on 4 vCPUs (AMD EPYC).", "r²SCAN single point, 11 runs: from 11 s (7 atoms, 392 k-points, light settings) to 37 s (14 atoms, 196 k-points, spin-polarised, light settings) on 4 vCPUs (Intel Xeon), summing to 4.1 min.", "r²SCAN relaxation (7 atoms, 400 k-points, 5 steps): 17 s on 4 vCPUs (Intel Xeon).", "r²SCAN single point with band energies (7 atoms, 500 k-points, bands at 276 k-points): 5 s on 16 vCPUs (AMD EPYC).", "Together these used 20 vCPU-minutes."]}}